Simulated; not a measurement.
{"formula": "Ag4Zn15Al", "space_group": "P4/mmm", "property": "relaxed structure and formation energy", "method": {"name": "r²SCAN", "program": "dft", "known_error": "On alloys and other crystals with few anions or none in our tests, it missed measured formation enthalpies by 0.05 eV per atom and volumes by 1.5% on average. Its competing phases and elements may have used any of our builds. Put on one zero, their energies agreed within 0.13 meV per atom in nine of ten, but about one magnetic run in fifty ended in another state."}, "notes": ["A learned potential took the relaxation's first steps, and DFT finished it. No distortion of lower symmetry was looked for, except any that an order of spins or orbitals brings, so the crystal may be unstable against one.", "The hull is built from a list of measured and predicted phases of these elements, in the same method. Most of those were relaxed by a learned potential and then loosely by DFT, which in a few left the potential's cell as it was.", "In our tests the cohesive energies of 22 transition metals missed by 0.4 eV per atom on average, and a compound carries its elements' errors in proportion.", "The states at the Fermi level are averaged over about 0.1 eV.", "A label such as Ag1 counts that element's sites, in the structure's order.", "The formation energy is relative to fcc Ag, hcp Zn and fcc Al.", "Our list of phases has no other structure of this formula, so none was compared."], "values": {"formation_energy_eV_per_atom": 0.016, "energy_above_hull_meV_per_atom": 50, "cohesive_energy_eV_per_atom": 1.84, "band_gap_eV": 0.0, "states_at_fermi_level_per_eV_per_atom": 0.29, "unenhanced_sommerfeld_coefficient_mJ_per_K2_per_mol_of_atoms": 0.68, "density_g_per_cm3": 8.06, "volume_Å3_per_atom": 14.83, "magnetic_order": "none", "dimensions_of_bonding": 3, "is_polar": false, "nearest_neighbours_Å": {"Ag–Zn": 2.74, "Zn–Al": 2.74, "Zn–Zn": 2.74}, "neighbours": {"Ag1 and Ag2": "12 Zn at 2.74 to 2.79 Å [cuboctahedron]", "Zn1": "8 Zn at 2.74 Å and 4 Al at 2.74 Å [cuboctahedron]", "Zn2 and Zn4": "8 Zn at 2.74 to 2.77 Å and 4 Ag at 2.74 to 2.75 Å [cuboctahedron]", "Zn3": "4 Ag at 2.74 Å and 8 Zn (4 at 2.76 and 4 at 2.81 Å) [cuboctahedron]", "Zn5": "8 Zn (6 at 2.74 and 2 at 2.81 Å), 2 Al at 2.74 Å and 2 Ag at 2.79 Å [cuboctahedron]", "Zn6": "8 Zn (4 at 2.74 and 4 at 2.76 Å) and 4 Ag (2 at 2.77 and 2 at 2.78 Å) [cuboctahedron]", "Al": "12 Zn at 2.74 Å [cuboctahedron]"}, "shortest_distances_of_other_pairs_Å": {"Ag–Ag": 3.88, "Al–Al": 3.88, "Ag–Al": 3.94}, "lowest_mixture_of_other_formulas": [{"formula": "AgZn5", "space_group": "P-62m", "share_of_atoms": 0.7, "formation_energy_eV_per_atom": -0.032, "structure_is_from": "OQMD"}, {"formula": "AgZn2", "space_group": "Fd-3m", "share_of_atoms": 0.25, "formation_energy_eV_per_atom": -0.048, "structure_is_by_analogy": true}, {"formula": "Al", "share_of_atoms": 0.05}], "energy_above_that_mixture_meV_per_atom": 50}, "structure": {"cell": {"a": 3.878, "c": 19.729}, "sites": [["Ag", "2g", 0, 0, 0.1999], ["Ag", "2g", 0, 0, 0.4009], ["Zn", "1c", 0.5, 0.5, 0], ["Zn", "2e", 0, 0.5, 0.5], ["Zn", "2h", 0.5, 0.5, 0.2012], ["Zn", "2h", 0.5, 0.5, 0.3998], ["Zn", "4i", 0, 0.5, 0.0981], ["Zn", "4i", 0, 0.5, 0.3005], ["Al", "1a", 0, 0, 0]], "relaxed_in": "r²SCAN", "before_relaxation": {"source": "a calculated one from the Alexandria database", "space_group": "P4/mmm", "cell": {"a": 3.973, "c": 19.749}, "sites": [["Ag", "2g", 0, 0, 0.1987], ["Ag", "2g", 0, 0, 0.4012], ["Zn", "1c", 0.5, 0.5, 0], ["Zn", "2e", 0, 0.5, 0.5], ["Zn", "2h", 0.5, 0.5, 0.2003], ["Zn", "2h", 0.5, 0.5, 0.3993], ["Zn", "4i", 0, 0.5, 0.0972], ["Zn", "4i", 0, 0.5, 0.2998], ["Al", "1a", 0, 0, 0]]}}, "notes_on_the_results": {"notes": ["No lower state came from starting with parallel spins."]}, "run_times": {"relaxation_and_ground_state": ["The learned potential PET-MAD, first guess at the structure, which DFT may not use (20 atoms): 12 s on 4 vCPUs (Intel Xeon).", "r²SCAN single point, 2 runs (20 atoms): 22 s (128 k-points, light settings) and 23 s (32 k-points, spin-polarised) on 4 vCPUs (Intel Xeon).", "r²SCAN single point, 3 runs (20 atoms): from 12 s (128 k-points, spin-polarised, light settings) to 24 s (864 k-points) on 16 vCPUs (Intel Xeon), summing to 50 s.", "r²SCAN relaxation, 2 runs (20 atoms): 20 s (128 k-points, 6 steps) and 42 s (864 k-points, 4 steps) on 16 vCPUs (Intel Xeon).", "r²SCAN single point with band energies (20 atoms, 144 k-points, bands at 96 k-points): 18 s on 16 vCPUs (Intel Xeon).", "Together these used 38 vCPU-minutes."]}}